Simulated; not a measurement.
{"material": "amorphous SiO₂/largely crystalline HfO₂ with an oxide layer of 50% B and 50% Bi", "family": "dipole layers between amorphous silica and largely crystalline hafnia", "design": {"dopant": "Bi", "codopant": "B", "share": 50}, "added_cations_1e14_per_cm2": {"B": 3.63, "Bi": 3.63}, "method": "Learned potentials made this structure. NEP89 quenched the two films, and PET-MAD relaxed them, and then, with every mass set to 25 u, melted the middle of the stack at 5000 K, held it at 3200 K for 4.5 ps, cooled it to 1400 K in 9 ps and then to 100 K, and relaxed it. r²SCAN at 500 eV (PAW, Γ point, dipole correction) then relaxed it for up to 12 steps, towards 0.12 eV/Å. Atoms tagged 0 stayed where the potentials put them, and those tagged 2 moved as one body. The undoped stacks' and crystalline oxides' values were calculated beforehand in the DFT code, with the same PAW files. A threshold shift is the vacuum step of a blank, which is the same stack with a layer of HfO₂, less this stack's.", "check_against_measurements": "This method missed its check: for six elements, differences between mean shifts were 0.32 V off, where 0.25 was allowed and predicting no change gives 0.44. That supports a large change's direction, and not its size. The other quantities are unchecked. No measured shift was compared for B. No measured shift was compared for Bi.", "limits": "There is no silicon channel, gate metal or fixed charge, and the layer was put at the interface by hand. The potentials have no explicit long-range electrostatics. PET-MAD's energies favour large dipoles more than r²SCAN's do, so it probably exaggerates differences between layers. The slab's free faces can set its gap. The melt's height is fixed by an assumed volume for each oxide, which the added thickness mostly repeats.", "note": "This is one small glass. Its step scatters from glass to glass by 0.6 to 1.2 V, depending on the layer, so only the mean of many is a prediction. A state's shares are as the DFT code divides it among the atoms, and another division would give other shares.", "zero_of_the_shifts": "The blank only adds HfO₂ to HfO₂, which should shift nothing, yet its vacuum step lies 0.26 ± 0.05 V from that of the stack with no layer, for an unknown cause. So the zero of these shifts is unsure by about that much, and those from the blank were mostly more negative than the measured ones.", "threshold_shift_of_all_cells_V": {"mean": -0.601, "standard_error": 0.066, "cells": 128, "mean_from_the_stack_with_no_layer": -0.336}, "r2SCAN": {"vacuum_step_hafnia_less_silica_eV": -0.288, "slab_gap_eV": 3.487, "highest_filled_state_shares": {"O": 0.95, "Si": 0.0, "Hf": 0.02, "Bi": 0.01, "B": 0.02}, "lowest_empty_state_shares": {"O": 0.45, "Si": 0.01, "Hf": 0.09, "Bi": 0.44, "B": 0.01}, "threshold_shift_V": -1.334, "largest_force_left_eV_per_angstrom": 0.114, "dopants": {"B": {"effective_coordination_number": 2.95, "oxygen_bond_angstrom": 1.374, "share_of_its_oxygens_on_Si": 0.42, "share_of_its_oxygens_on_Hf": 0.33}, "Bi": {"effective_coordination_number": 3.91, "oxygen_bond_angstrom": 2.208, "share_of_its_oxygens_on_Si": 0.06, "share_of_its_oxygens_on_Hf": 0.81}}, "Si_O_Si_bridges": 44, "oxygens_on_one_Si": 8, "O_O_bonds": 0}, "structure_from_the_learned_potentials": {"cell_angstrom": [10.5, 10.5, 29.0], "elements": "O Si O Si O O O Si Si Si Si O O O O O O O Si O O O O O O O O Si Si O O O Si Si Si Si O O O O O Si O Si Si O O Si O O O Si Si Si O O Si O O O O O O O O O O Si Si O O Si O O O O Hf O Hf O Hf O O O O O O O Hf O O O O Hf O Hf Hf Hf Hf Hf O O O O O O O O Hf Hf O O O O O O O O Hf Hf O O Hf O Hf O O Hf O Hf O Hf O O Hf O Hf O Hf Hf O Hf O O O Bi O O O B O B O O O Bi Bi O O O Bi B O B", "tags": "11100011011101111000110011011101001011001111000111100000000100000100000112211211111112122112122122112222121111211122211212222222211211212212112211111111111111111111", "positions_angstrom": [[8.457, 4.263, 11.61], [4.715, 5.126, 12.486], [5.796, 1.276, 14.699], [8.991, 2.382, 6.332], [5.299, 9.043, 7.231], [9.316, 6.219, 5.246], [0.269, 0.058, 14.793], [8.565, 0.426, 11.7], [4.609, 7.704, 7.814], [2.031, 4.973, 11.195], [7.317, 0.827, 14.405], [3.005, 1.661, 10.797], [9.418, 9.768, 7.593], [9.992, 0.841, 12.331], [7.092, 5.412, 9.771], [2.405, 6.535, 10.785], [4.261, 5.315, 9.483], [3.86, 3.095, 8.119], [1.38, 1.75, 6.691], [6.755, 5.609, 5.238], [4.866, 5.291, 14.077], [4.48, 7.866, 9.425], [10.026, 8.776, 5.245], [5.055, 3.831, 5.979], [6.78, 2.794, 9.867], [8.472, 0.976, 10.17], [8.08, 2.36, 7.685], [3.988, 6.67, 10.367], [9.647, 5.326, 11.276], [9.39, 6.836, 11.854], [10.437, 7.407, 7.443], [7.432, 0.886, 12.768], [5.292, 5.45, 5.912], [2.692, 6.386, 6.263], [2.634, 0.851, 9.379], [8.342, 5.941, 8.871], [4.835, 6.57, 11.735], [9.698, 5.494, 9.657], [0.071, 2.704, 6.604], [8.96, 0.892, 5.627], [2.02, 4.139, 9.796], [0.538, 10.437, 13.223], [0.571, 4.832, 11.875], [9.822, 8.374, 11.464], [9.948, 10.167, 6.095], [8.339, 5.241, 7.431], [8.464, 3.611, 5.412], [7.495, 1.59, 9.015], [8.479, 9.288, 11.637], [2.004, 0.499, 12.741], [8.009, 4.317, 17.858], [4.161, 2.634, 6.597], [5.199, 0.071, 7.746], [8.218, 5.172, 5.812], [0.951, 0.298, 6.092], [2.693, 2.35, 5.925], [10.4, 7.28, 5.812], [2.547, 5.174, 7.356], [3.906, 0.121, 8.724], [10.289, 8.514, 9.905], [8.208, 7.57, 8.712], [5.4, 6.366, 7.279], [3.919, 6.022, 5.228], [6.625, 0.3, 8.453], [1.715, 1.569, 8.254], [3.202, 4.527, 12.247], [4.995, 1.237, 6.62], [9.597, 8.398, 8.443], [3.162, 4.442, 8.683], [3.12, 7.67, 7.157], [1.366, 6.71, 5.411], [7.03, 4.12, 10.769], [5.494, 4.447, 18.29], [1.843, 9.714, 23.767], [1.844, 6.217, 23.772], [0.441, 6.186, 16.202], [4.09, 4.471, 19.701], [1.841, 2.714, 23.768], [6.713, 9.827, 18.555], [8.094, 6.415, 19.341], [4.004, 1.015, 19.642], [2.858, 6.131, 20.025], [10.436, 1.087, 17.814], [5.382, 6.223, 20.108], [2.981, 9.666, 19.727], [4.248, 4.467, 21.758], [5.058, 5.98, 16.279], [9.498, 4.472, 21.757], [2.994, 7.965, 23.343], [5.388, 9.682, 20.142], [0.097, 6.26, 20.118], [9.501, 7.964, 21.758], [2.703, 4.514, 17.967], [2.99, 0.965, 23.34], [6.769, 0.967, 21.955], [1.5, 6.156, 18.573], [0.408, 9.715, 22.238], [5.659, 6.216, 22.242], [4.189, 7.873, 19.616], [9.239, 8.144, 19.556], [9.494, 0.971, 21.755], [1.523, 4.467, 21.953], [9.534, 9.719, 23.706], [9.532, 2.719, 23.708], [7.927, 0.994, 17.969], [9.536, 6.216, 23.714], [5.844, 7.427, 14.507], [2.787, 7.66, 18.051], [9.342, 0.003, 16.289], [9.097, 4.611, 19.648], [6.773, 4.468, 21.952], [0.055, 4.489, 18.246], [0.202, 2.574, 20.029], [5.42, 0.915, 18.204], [4.244, 0.966, 21.758], [7.095, 6.216, 23.771], [4.285, 9.717, 23.716], [7.654, 9.804, 15.059], [6.644, 2.691, 18.317], [8.24, 0.967, 23.34], [0.148, 9.721, 19.924], [4.285, 6.214, 23.711], [8.244, 7.966, 23.342], [1.528, 7.966, 21.952], [2.99, 4.464, 23.342], [7.092, 2.718, 23.769], [6.775, 7.965, 21.954], [5.655, 2.718, 22.242], [7.094, 9.715, 23.768], [9.276, 1.033, 19.609], [0.059, 7.61, 17.971], [5.656, 9.715, 22.243], [5.403, 2.68, 20.101], [2.645, 1.107, 18.04], [0.405, 2.717, 22.239], [8.476, 9.045, 17.779], [8.242, 4.467, 23.341], [1.519, 0.966, 21.951], [1.412, 2.674, 18.325], [0.407, 6.217, 22.242], [6.296, 2.871, 16.349], [6.593, 6.09, 17.781], [4.25, 7.972, 21.761], [4.282, 2.716, 23.71], [5.784, 8.005, 18.184], [1.646, 9.674, 18.121], [8.514, 1.552, 15.23], [5.857, 4.17, 11.876], [0.359, 8.903, 12.596], [10.394, 7.406, 16.579], [7.874, 6.414, 16.243], [2.271, 0.65, 11.427], [9.918, 8.374, 15.79], [8.14, 2.767, 19.847], [8.053, 9.802, 20.096], [9.7, 4.34, 16.198], [7.937, 7.668, 14.54], [1.821, 10.316, 10.392], [2.878, 2.79, 19.823], [4.039, 2.583, 15.591], [3.014, 4.344, 15.756], [5.286, 6.303, 14.989], [1.136, 3.227, 16.27], [5.381, 2.272, 15.577]]}, "structure_after_r2SCAN": {"cell_angstrom": [10.5, 10.5, 29.0], "elements": "O Si O Si O O O Si Si Si Si O O O O O O O Si O O O O O O O O Si Si O O O Si Si Si Si O O O O O Si O Si Si O O Si O O O Si Si Si O O Si O O O O O O O O O O Si Si O O Si O O O O Hf O Hf O Hf O O O O O O O Hf O O O O Hf O Hf Hf Hf Hf Hf O O O O O O O O Hf Hf O O O O O O O O Hf Hf O O Hf O Hf O O Hf O Hf O Hf O O Hf O Hf O Hf Hf O Hf O O O Bi O O O B O B O O O Bi Bi O O O Bi B O B", "tags": "11100011011101111000110011011101001011001111000111100000000100000100000112211211111112122112122122112222121111211122211212222222211211212212112211111111111111111111", "positions_angstrom": [[8.461, 4.262, 11.604], [4.712, 5.088, 12.443], [5.521, 1.238, 14.33], [8.991, 2.382, 6.332], [5.299, 9.043, 7.231], [9.316, 6.219, 5.246], [0.16, 0.045, 14.742], [8.528, 0.386, 11.598], [4.609, 7.704, 7.814], [2.024, 4.969, 11.163], [7.054, 0.787, 14.123], [2.998, 1.698, 10.781], [9.418, 9.768, 7.593], [9.902, 0.838, 12.301], [7.094, 5.392, 9.759], [2.399, 6.533, 10.763], [4.258, 5.319, 9.468], [3.86, 3.095, 8.119], [1.38, 1.75, 6.691], [6.755, 5.609, 5.238], [4.879, 5.241, 14.014], [4.477, 7.867, 9.42], [10.026, 8.776, 5.245], [5.055, 3.831, 5.979], [6.818, 2.759, 9.873], [8.549, 0.928, 10.065], [8.08, 2.36, 7.685], [3.983, 6.669, 10.358], [9.652, 5.323, 11.26], [9.426, 6.83, 11.836], [10.437, 7.407, 7.443], [7.272, 0.852, 12.495], [5.292, 5.45, 5.912], [2.692, 6.386, 6.263], [2.64, 0.862, 9.384], [8.342, 5.941, 8.871], [4.846, 6.541, 11.705], [9.7, 5.486, 9.643], [0.071, 2.704, 6.604], [8.96, 0.892, 5.627], [2.002, 4.14, 9.765], [0.476, 10.465, 13.186], [0.572, 4.81, 11.842], [9.845, 8.367, 11.442], [9.948, 10.167, 6.095], [8.339, 5.241, 7.431], [8.464, 3.611, 5.412], [7.516, 1.571, 8.998], [8.479, 9.249, 11.571], [1.925, 0.596, 12.731], [7.736, 4.22, 17.522], [4.161, 2.634, 6.597], [5.199, 0.071, 7.746], [8.218, 5.172, 5.812], [0.951, 0.298, 6.092], [2.693, 2.35, 5.925], [10.4, 7.28, 5.812], [2.547, 5.174, 7.356], [3.906, 0.121, 8.724], [10.32, 8.497, 9.884], [8.208, 7.57, 8.712], [5.4, 6.366, 7.279], [3.919, 6.022, 5.228], [6.625, 0.3, 8.453], [1.715, 1.569, 8.254], [3.197, 4.503, 12.19], [4.995, 1.237, 6.62], [9.597, 8.398, 8.443], [3.162, 4.442, 8.683], [3.12, 7.67, 7.157], [1.366, 6.71, 5.411], [7.042, 4.098, 10.754], [5.228, 4.325, 17.984], [1.57, 9.636, 23.398], [1.571, 6.139, 23.403], [0.073, 6.118, 15.754], [3.782, 4.374, 19.342], [1.568, 2.636, 23.399], [6.423, 9.748, 18.216], [7.834, 6.316, 19.032], [3.712, 0.937, 19.279], [2.586, 6.056, 19.654], [10.152, 1.026, 17.514], [5.12, 6.15, 19.694], [2.686, 9.594, 19.362], [3.975, 4.389, 21.389], [4.648, 5.985, 16.183], [9.224, 4.394, 21.388], [2.721, 7.887, 22.974], [5.094, 9.624, 19.782], [-0.16, 6.176, 19.748], [9.228, 7.886, 21.39], [2.412, 4.437, 17.591], [2.717, 0.887, 22.971], [6.496, 0.889, 21.586], [1.223, 6.079, 18.205], [0.135, 9.637, 21.869], [5.386, 6.138, 21.873], [3.892, 7.812, 19.249], [8.966, 8.056, 19.201], [9.221, 0.893, 21.386], [1.25, 4.389, 21.584], [9.261, 9.641, 23.337], [9.259, 2.641, 23.339], [7.653, 0.898, 17.614], [9.263, 6.138, 23.345], [5.449, 7.526, 14.498], [2.478, 7.602, 17.696], [9.039, -0.069, 16.024], [8.85, 4.496, 19.302], [6.5, 4.39, 21.583], [-0.232, 4.426, 17.853], [-0.11, 2.557, 19.667], [5.134, 0.831, 17.837], [3.971, 0.888, 21.389], [6.822, 6.138, 23.402], [4.012, 9.639, 23.347], [7.35, 9.768, 14.775], [6.351, 2.589, 17.967], [7.966, 0.889, 22.971], [-0.125, 9.629, 19.556], [4.012, 6.136, 23.342], [7.971, 7.888, 22.973], [1.255, 7.888, 21.583], [2.717, 4.386, 22.973], [6.819, 2.64, 23.4], [6.502, 7.887, 21.585], [5.382, 2.64, 21.873], [6.821, 9.637, 23.4], [8.983, 0.959, 19.28], [-0.232, 7.512, 17.575], [5.383, 9.637, 21.874], [5.103, 2.575, 19.742], [2.36, 1.033, 17.671], [0.132, 2.639, 21.87], [8.19, 8.951, 17.446], [7.969, 4.389, 22.972], [1.246, 0.888, 21.582], [1.111, 2.588, 17.949], [0.134, 6.139, 21.873], [5.998, 2.804, 16.002], [6.273, 6.006, 17.567], [3.977, 7.894, 21.392], [4.009, 2.638, 23.341], [5.504, 7.953, 17.861], [1.36, 9.603, 17.739], [8.265, 1.494, 14.941], [5.848, 4.133, 11.826], [0.382, 8.936, 12.539], [10.063, 7.33, 16.185], [7.545, 6.301, 15.949], [2.236, 0.709, 11.426], [9.549, 8.31, 15.42], [7.836, 2.674, 19.502], [7.768, 9.716, 19.749], [9.307, 4.301, 15.861], [7.542, 7.618, 14.292], [1.807, 10.352, 10.393], [2.569, 2.714, 19.463], [3.733, 2.498, 15.241], [2.662, 4.234, 15.395], [4.997, 6.332, 14.936], [0.847, 3.149, 15.908], [5.079, 2.217, 15.224]]}, "run_times": ["melt and quench of 2 cells with the learned potential PET-MAD, 64 runs (164 atoms): 2,165 to 8,249 s each on 4 vCPUs (AMD EPYC, Intel Xeon).", "r²SCAN relaxation, 128 runs (164 atoms): 113 to 926 s each on 16 vCPUs (AMD EPYC, Intel Xeon).", "HSE06 single point, 4 runs (164 atoms): 850 to 1,168 s each on 16 vCPUs (Intel Xeon)."]}